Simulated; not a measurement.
{"formula": "Nb2VFe3", "space_group": "P6_3/mmc", "property": "relaxed structure and formation energy", "method": {"name": "r²SCAN", "program": "dft", "known_error": "On magnetic metals in our tests, it missed measured formation enthalpies by 0.08 eV per atom and volumes by 2% on average. Its competing phases and elements may have used any of our builds. Put on one zero, their energies agreed within 0.13 meV per atom in nine of ten, but about one magnetic run in fifty ended in another state."}, "notes": ["A learned potential took the relaxation's first steps, and DFT finished it. No distortion of lower symmetry was looked for, except any that an order of spins or orbitals brings, so the crystal may be unstable against one.", "The hull is built from a list of measured and predicted phases of these elements, in the same method. Most of those were relaxed by a learned potential and then loosely by DFT, which in a few left the potential's cell as it was.", "In our tests the cohesive energies of 22 transition metals missed by 0.4 eV per atom on average, and a compound carries its elements' errors in proportion.", "The states at the Fermi level are averaged over about 0.1 eV.", "The formation energy is relative to bcc Nb, bcc V and ferromagnetic bcc Fe.", "r²SCAN puts the magnetic metals Cr, Fe and Co too low in energy beside many of their compounds, so one that has been made can seem unstable, most of all where that element is among its competing phases. In our tests, the formation energies of CoSb, Co₂P, Zr₂Co, HfCo₂, FeGe, FeSi and Cr₃Si lay about 0.1 to 0.2 eV per atom above measured ones, but those of Pt's alloys with Cr or Fe (CrPt₃, FePt, FePt₃ and Fe₃Pt) lay about as far below.", "r²SCAN can give a metal moments that are too large, or that the real one lacks, and can choose the wrong order."], "values": {"formation_energy_eV_per_atom": -0.08, "energy_above_hull_meV_per_atom": 0, "cohesive_energy_eV_per_atom": 5.34, "band_gap_eV": 0.0, "states_at_fermi_level_per_eV_per_atom": 0.54, "unenhanced_sommerfeld_coefficient_mJ_per_K2_per_mol_of_atoms": 1.27, "density_g_per_cm3": 8.04, "volume_Å3_per_atom": 13.91, "magnetic_order": "antiferromagnetic", "kind_of_order_is_decided_in_this_method": true, "net_moment_μB_per_formula_unit": 0.0, "dimensions_of_bonding": 3, "is_polar": false, "nearest_neighbours_Å": {"Fe–Fe": 2.41, "V–Fe": 2.48, "Nb–V": 2.86}, "neighbours": {"Nb": "3 V at 2.86 Å, 9 Fe at 2.88 Å and 4 Nb (3 at 2.99 and 1 at 3.06 Å)", "V": "6 Fe at 2.48 Å and 6 Nb at 2.86 Å [icosahedron]", "Fe": "4 Fe (2 at 2.41 and 2 at 2.47 Å), 2 V at 2.48 Å and 6 Nb at 2.88 Å [icosahedron]"}, "lowest_mixture_of_other_formulas": [{"formula": "VFe3", "space_group": "Immm", "share_of_atoms": 0.667, "formation_energy_eV_per_atom": -0.115, "structure_is_from": "our own calculations"}, {"formula": "Nb", "share_of_atoms": 0.333}], "energy_above_that_mixture_meV_per_atom": -4}, "structure": {"cell": {"a": 4.881, "c": 8.089}, "sites": [["Nb", "4f", "1/3", "2/3", 0.0611], ["V", "2a", 0, 0, 0], ["Fe", "6h", 0.8311, 0.6622, 0.25]], "relaxed_in": "r²SCAN", "before_relaxation": {"source": "a calculated one from the Open Quantum Materials Database", "space_group": "P6_3/mmc", "cell": {"a": 4.883, "c": 7.763}, "sites": [["Nb", "4f", "1/3", "2/3", 0.0635], ["V", "2a", 0, 0, 0], ["Fe", "6h", 0.8279, 0.6558, 0.25]]}}, "notes_on_the_results": {"notes": ["Another structure of this formula, one from Alexandria in space group R-3m, lies 1 meV per atom below the crystal, which counts as a tie, and has nearly the same volume."]}, "run_times": {"relaxation_and_ground_state": ["The learned potential PET-OMat, first guess at the structure, which DFT may not use (12 atoms): 10 s on 4 vCPUs (AMD EPYC).", "r²SCAN single point, 2 runs (12 atoms, spin-polarised): 24 s (75 k-points) and 41 s (245 k-points, light settings) on 4 vCPUs.", "r²SCAN relaxation, 3 runs (12 atoms, 320 k-points, spin-polarised): from 13 s (5 steps) to 34 s (6 steps) on 16 vCPUs (AMD EPYC), summing to 61 s.", "r²SCAN single point, 15 runs (12 atoms, light settings): from 17 s (245 k-points) to 1.9 min (245 k-points, spin-polarised) on 4 vCPUs (AMD EPYC), summing to 14 min.", "r²SCAN single point, 13 runs (spin-polarised): from 14 s to 65 s (both of those: 12 atoms, 245 k-points, light settings) on 16 vCPUs (AMD EPYC), summing to 6.8 min.", "r²SCAN single point with band energies (12 atoms, 600 k-points, bands at 128 k-points, spin-polarised): 29 s on 16 vCPUs (AMD EPYC).", "Together these used 3.2 vCPU-hours."]}}